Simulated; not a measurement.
{"formula": "Cd2V2O7", "space_group": "P-1", "property": "relaxed structure and formation energy", "method": {"name": "r²SCAN", "program": "dft", "known_error": "On oxides and halides in our tests, it missed measured formation enthalpies by 0.07 eV per atom and volumes by 1% on average. Its competing phases and elements may have used any of our builds. Put on one zero, their energies agreed within 0.13 meV per atom in nine of ten, but about one magnetic run in fifty ended in another state."}, "notes": ["A learned potential took the relaxation's first steps, and DFT finished it. No distortion of lower symmetry was looked for, except any that an order of spins or orbitals brings, so the crystal may be unstable against one.", "The hull is built from a list of measured and predicted phases of these elements, in the same method. Most of those were relaxed by a learned potential and then loosely by DFT, which in a few left the potential's cell as it was.", "In our tests the cohesive energies of 22 transition metals missed by 0.4 eV per atom on average, and a compound carries its elements' errors in proportion.", "A label such as Cd1 counts that element's sites, in the structure's order.", "The formation energy is relative to hcp Cd, bcc V and O₂ molecules.", "A real form can lie above another if it is made at high pressure or temperature. DFT can also misrank two forms, as r²SCAN puts rutile above anatase, and hcp Co above bcc.", "In our tests on thirteen oxides of pentavalent V, the gap in r²SCAN was from 13% narrower than the measured one to 30% wider, and more often wider."], "values": {"formation_energy_eV_per_atom": -2.166, "energy_above_hull_meV_per_atom": 6, "cohesive_energy_eV_per_atom": 5.02, "band_gap_eV": 2.97, "gap_is_direct": false, "least_direct_gap_eV": 2.98, "density_g_per_cm3": 5.17, "volume_Å3_per_atom": 12.8, "magnetic_order": "none", "dimensions_of_bonding": 3, "is_polar": false, "nearest_neighbours_Å": {"V–O": 1.67, "Cd–O": 2.24}, "neighbours": {"Cd1": "7 O at 2.26 to 2.57 Å", "Cd2": "6 O at 2.24 to 2.45 Å [CdO₆ octahedron, angles 75 to 115°]", "V1": "5 O at 1.67 to 2.01 Å [distorted VO₅ trigonal bipyramid]", "V2": "4 O at 1.68 to 1.76 Å [VO₄ tetrahedron]", "O1": "2 V at 1.84 and 1.85 Å (101° apart) and 1 Cd at 2.26 Å", "O2, O3, O4 and O6": "1 V at 1.67 to 1.70 Å and 2 Cd at 2.24 to 2.38 Å", "O5": "1 V at 1.76 Å and 3 Cd (1 at 2.30, 1 at 2.37 and 1 at 2.45 Å)", "O7": "2 V at 1.73 and 2.01 Å (123° apart) and 1 Cd at 2.57 Å"}, "shortest_distances_of_other_pairs_Å": {"V–V": 2.84, "Cd–V": 3.46, "Cd–Cd": 3.48}, "lowest_mixture_of_other_formulas": [{"formula": "Cd3V2O8", "space_group": "Pmc2_1", "share_of_atoms": 0.591, "formation_energy_eV_per_atom": -2.013, "structure_is_from": "the Materials Project"}, {"formula": "CdV2O6", "space_group": "C2/m", "share_of_atoms": 0.409, "formation_energy_eV_per_atom": -2.302, "structure_is_from": "the Materials Project"}], "energy_above_that_mixture_meV_per_atom": -35}, "measured": ["Measured at an unlisted temperature: a = 6.597 Å, b = 6.899 Å, c = 6.996 Å, α = 83.33°, β = 63.90° and γ = 80.14° (Acta Crystallographica E, 2013; COD 2238816). The relaxed volume is 0.1% larger. In the measured cell, the relaxed fractional coordinates put every atom within 0.04 Å of its measured place.", "Measured: volume 12.79 Å³/atom (296 K, diffraction)."], "structure": {"cell": {"a": 6.591, "b": 6.902, "c": 7.009, "alpha": 83.19, "beta": 63.95, "gamma": 79.79}, "sites": [["Cd", "2i", 0.2421, 0.339, 0.3367], ["Cd", "2i", 0.2508, 0.968, 0.7436], ["V", "2i", 0.228, 0.4554, 0.8439], ["V", "2i", 0.2903, 0.8356, 0.2418], ["O", "2i", 0.0505, 0.4145, 0.1319], ["O", "2i", 0.1383, 0.9562, 0.1095], ["O", "2i", 0.1396, 0.6681, 0.4181], ["O", "2i", 0.2711, 0.2945, 0.666], ["O", "2i", 0.3447, 0.006, 0.3755], ["O", "2i", 0.3812, 0.6451, 0.7455], ["O", "2i", 0.4577, 0.29, 0.9342]], "relaxed_in": "r²SCAN", "before_relaxation": {"source": "a measured one from the Crystallography Open Database", "space_group": "P-1", "cell": {"a": 6.597, "b": 6.899, "c": 6.996, "alpha": 83.33, "beta": 63.9, "gamma": 80.14}, "sites": [["Cd", "2i", 0.2421, 0.3367, 0.3326], ["Cd", "2i", 0.2502, 0.9656, 0.7425], ["V", "2i", 0.2284, 0.4552, 0.8441], ["V", "2i", 0.2896, 0.8355, 0.2414], ["O", "2i", 0.0496, 0.4108, 0.1322], ["O", "2i", 0.1378, 0.9561, 0.1093], ["O", "2i", 0.1388, 0.6672, 0.4184], ["O", "2i", 0.2714, 0.2948, 0.666], ["O", "2i", 0.3454, 0.0064, 0.3767], ["O", "2i", 0.3839, 0.6438, 0.7436], ["O", "2i", 0.4592, 0.2893, 0.9363]]}}, "notes_on_the_results": {"notes": ["Through its 7 O, Cd1 shares edges with 3 Cd and 1 V, and corners with 7 V. Through its 6 O, Cd2 shares edges with 4 Cd, and corners with 6 V. Through its 5 O, V1 shares edges with 1 Cd and 1 V, and corners with 5 Cd and 1 V (V–O–V 123°). Through its 4 O, V2 shares corners with 8 Cd and 1 V (V–O–V 123°).", "The crystal lies 6 meV per atom above another structure of this formula, one from the Materials Project in space group C2/m. That structure has a formation energy of −2.172 eV per atom and 14.1 Å³ per atom, and is listed with 11 atoms in its primitive cell. On its own mesh of k-points, that structure's gap is 2.9 eV in r²SCAN. The Materials Project or the COD lists a sample in that space group.", "The relaxed crystal is itself among the listed phases, and the Materials Project or the COD lists a sample in its space group.", "No moments survive from a start with parallel spins.", "The band gap is indirect, from the zone-boundary point k = (0, 0.5, 0.5) to a point near k = (0.31, −0.38, 0.02). The least direct gap lies at a point near k = (0.31, −0.32, 0.05). Here k is in the reciprocal axes of the conventional cell."]}, "run_times": {"relaxation_and_ground_state": ["The learned potential PET-OMat, first guess at the structure, which DFT may not use (22 atoms): 13 s on 4 vCPUs (Intel Xeon).", "r²SCAN single point, 2 runs (22 atoms): 10 s (36 k-points, spin-polarised) and 15 s (150 k-points) on 16 vCPUs (AMD EPYC).", "r²SCAN relaxation (22 atoms, 36 k-points, 8 steps): 14 s on 16 vCPUs (AMD EPYC).", "r²SCAN single point with band energies, 3 runs (22 atoms, 36 k-points): from 6 s (bands at 24 k-points) to 18 s (bands at 156 k-points) on 16 vCPUs (AMD EPYC), summing to 32 s.", "Together these used 20 vCPU-minutes."]}}